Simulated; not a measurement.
{"formula": "AuSeO3", "space_group": "P-1", "property": "point defect", "of": {"defect": "Au vacancy", "site_is_one_of": [["Au", "1a", 0, 0, 0], ["Au", "1b", 0, 0, 0.5]]}, "method": {"name": "r²SCAN+rVV10 supercell at one k-point, searched from several starting structures in PBEsol, corrected for its size, and set against HSE06's band edges", "program": "VASP 6.6.1, with our DFT code for the band edges and the permittivity, and pydefect 0.10.1 for the correction"}, "notes": ["Charges from +3 to −1 were calculated, in a supercell of 60 atoms whose images lie 9.7 Å apart. There, at one mean-value k-point, away from Γ, VASP relaxed 13 defect structures with PBEsol, and then, with r²SCAN+rVV10, the best at each charge that the defect held. A relaxation stops, often at its first step in the second functional, once it is predicted to gain under 4 meV more in the first or 8 meV in the second, and that gain is counted. One that runs out of steps may have up to 50 meV left. The size correction (after Kumagai and Oba) uses a static permittivity of 4.7 to 10.0 by axis.", "The remaining notes are on the crystal's structure and ground state.", "In our tests on compounds of Rh, Ir, Pd, Pt or Au with oxygen or a halogen, the gap in r²SCAN+rVV10 was typically 30 to 50% narrower than HSE06's, which may itself be too wide.", "With spin–orbit coupling a gap in r²SCAN+rVV10 is usually too narrow, so it needn't be nearer the real one than the gap without."], "caution": "Some of these results are doubtful; see the notes after them.", "values": {"stable_charges": null, "transition_levels": null, "formation_energy_with_fermi_level_at_valence_band_top_eV": null, "formation_energy_with_fermi_level_in_mid_gap_eV": null}, "structure": {"cell": {"a": 4.481, "b": 4.754, "c": 7.35, "alpha": 80.81, "beta": 79.92, "gamma": 87.64}, "sites": [["Au", "1a", 0, 0, 0], ["Au", "1b", 0, 0, 0.5], ["Se", "2i", 0.4573, 0.6063, 0.2477], ["O", "2i", 0.1781, 0.6284, 0.1081], ["O", "2i", 0.265, 0.663, 0.4571], ["O", "2i", 0.3893, 0.0554, 0.8208]], "relaxed_in": "r²SCAN+rVV10", "starting_structure": "a calculated one from the Alexandria database"}, "ground_state": {"method": "r²SCAN+rVV10", "program": "our DFT code", "energy_above_hull_meV_per_atom": 33, "magnetic_order": "none"}, "notes_on_the_results": {"notes": ["The band edges are HSE06's, by our DFT code, 2.3 eV apart. Aligned by the mean electrostatic potential, HSE06's valence-band top lies 0.50 eV below r²SCAN+rVV10's, and its conduction-band bottom 0.45 eV above r²SCAN+rVV10's, whose gap is 1.33 eV with the supercell's settings. These values leave out spin–orbit coupling, which narrows the ground state's gap by 0.14 eV. Unless it is said below, a deep level stays put while those edges move, so its depth changes by that edge's shift.", "The defect's levels aren't settled, since at a charge of +3 and +1 the whole cell rearranged. Started from the same rearrangement, the perfect supercell gains nothing that matters in PBEsol, so the rearrangement is the defect's own, and reaches too far for this cell.", "The study goes on without counting those runs of the defect, so none of the numbers below is settled. That leaves no calculated state at a charge of +3 and +1, though one there may be stable. It may lie far lower, so any formation energy below may be far too high, and any charge beyond those that were calculated is a guess. As the Fermi level rises through the gap, the defect's charge goes from 0 to −1. (0/−1) isn't settled: at a charge of 0, no state was found that holds its hole, but with a calculated band mass of 2.3 free-electron masses that would be bound too tightly for a hydrogen-like model. It isn't known whether the defect can turn positive.", "At a charge of −1, its 2 nearest O (at first 1.99 Å away) move about 0.35 Å inwards.", "Formation energy, not settled: 0.49 eV with the Fermi level in mid-gap (1.38 eV or less at the valence-band top and −0.65 eV at the conduction-band bottom), with a chemical potential, counted from the element at 0 K, of 0.00 eV for Au, in equilibrium with elemental Au and solid Au₂O₃ from the Materials Project. By these energies the crystal can't form from O₂ at 1000 K and 1 bar (−1.10 eV for O), so, of the growths that its competing phases allow, the one that needs the least of that gas is taken, whether or not it is the best. Where the energy is below zero, the defect would form until it had moved the Fermi level. These energies put the crystal 33 meV per atom above its competing phases of other formulas, so it is taken as level with them, which narrows the chemical potentials' range or fixes them.", "At a charge of +3 and +1 at least one starting structure didn't settle, or rearranged the whole cell, and is left out. It didn't settle on every site, so a lower one may have been missed.", "These further numbers aren't settled. States at a charge of +3 and +1 aren't counted, since the whole cell rearranged. If they are counted, then by r²SCAN+rVV10's own states, at +3, +1 and −1, (+3/−1) lies 0.15 eV above the valence-band top, and the uncounted state at a charge of +1 misses being stable by 0.71 eV. With a calculated band mass of 2.3 free-electron masses, a hydrogen-like model would bind the hole at a charge of 0 by roughly 0.62 eV, though it doesn't hold for so tight an orbit.", "The remaining notes are on the crystal's structure and ground state.", "The crystal's relaxation moved far from the starting structure.", "Learned potentials relaxed some other structures of this formula and put them higher, and DFT didn't calculate them, so one may still be lower."], "on_the_method": {"known_error": "This sort of defect wasn't checked systematically, but donors' levels deeper than 0.1 eV were 0.4 eV from measured ones on average, and anion vacancies' 0.6 eV; formation energies were 0.5 eV off for Schottky and Frenkel pairs, nearly all in halides, and a like calculation of neutral oxygen vacancies was 0.8 eV off."}}, "run_times": {"this_property": ["Our DFT code, r²SCAN single point (10 atoms, 72 k-points): 12 s on 4 vCPUs (AMD EPYC).", "Our DFT code, r²SCAN single point (10 atoms, 280 k-points): 10 s on 16 vCPUs (AMD EPYC).", "Our DFT code, r²SCAN single point with band energies (10 atoms, 72 k-points, bands at 239 k-points): 7 s on 16 vCPUs (AMD EPYC).", "Our DFT code, r²SCAN single point with band energies (10 atoms, 72 k-points, bands at 67 k-points): 24 s on 4 vCPUs (AMD EPYC).", "Our DFT code, HSE06 single point with band energies (10 atoms, 108 k-points, bands at 6 k-points): 2.3 min on 16 vCPUs (AMD EPYC).", "Our DFT code, r²SCAN single point with band energies (10 atoms, 126 k-points, bands at 4 k-points): 14 s on 4 vCPUs (AMD EPYC).", "Our DFT code, r²SCAN DFPT Γ-point phonons, permittivity and Born charges with their ground state (10 atoms, 168 k-points, further k-points of its own for the field's response): 67 s on 16 vCPUs (AMD EPYC).", "pydefect, finite-size charge corrections, 14 runs: 2 to 3 s each on 4 vCPUs (AMD EPYC), summing to 33 s.", "Its runs, timed or not, include those on the perfect crystal, and any on an element, but not those behind its hull of competing phases."]}}